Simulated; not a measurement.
{"formula": "Dy2Zn(SO4)2(TeO3)2", "space_group": "P-1", "property": "orbital make-up of the electronic states", "method": {"name": "r²SCAN, with Löwdin's projections of the states", "program": "our DFT code", "known_error": "In our tests on 61 crystals, our DFT code and VASP agreed within 0.05 eV on a centre and 1 point on a share nine times in ten, but another choice of orbitals often changes a share by 10 to 60% of itself, and typically moves a centre by 0.1 eV, or by 0.3 for an early metal's d and 0.7 for a metal's p."}, "notes": ["Our DFT code projects the states on free atoms' orbitals, made orthogonal by Löwdin's method, and our own script averages over energy, so counts and shares are approximate.", "A shell's centre is the mean energy of the middle 80% of its filled states, over all its element's atoms, and its marks are the means around their 10% and 90% points. Its count includes its share of the bonds, so a formally empty shell has one too.", "What a shell has below the lowest energy that is counted, as in the 2s bands of N, O and F, is left out, so its count can be short.", "In our tests against measurement (in arXiv:1505.05245 and arXiv:2007.11150), r²SCAN put the d states of Zn and Cd 1.6 to 3.2 eV too high.", "Energies are from the valence-band top, and states are counted down to −12 eV, or −17 for Zn 3d and Te 5s. A shell may have gaps between its marks, so its centre is a mean and needn't be a level. Weight in a distant band can pull a mark far out, and the centre too.", "The shares of the highest filled and the lowest empty state are means over any states that are degenerate with them. Those within 0.3 eV can differ, since a flatter band nearby can outweigh that state.", "The rest of the states lies in shells that aren't named, such as most elements' outer s, or in no orbital, as between the atoms. Most metals' empty p shells aren't projected on, so their neighbours' counts and shares take in part of that weight.", "The d shell of Dy is wide enough to take in part of the neighbours' states, so its weight in the filled states can be too high.", "These states are calculated without spin–orbit coupling, which would split Te 5p.", "The remaining notes are on the crystal's structure and ground state.", "Dy is calculated as trivalent, with its 4f electrons held in the core, so their moment and levels are left out. Its PAW file is pslibrary's, regenerated with an added f projector that was set by agreement with VASP.", "The gap in r²SCAN is usually too narrow, but the 4f levels that are left out, above all Pr's and Tb's, can really lie inside a wide gap, and make the real one narrower still.", "The ground state's values with spin–orbit coupling are our DFT code's without it, plus the changes that VASP finds in r²SCAN, since our DFT code can't add it with our PAW files that hold 4f electrons in the core."], "values": {"filled_shells": {"Dy 5d": {"electrons_per_atom": 1.1, "centre_eV": -3.59, "lower_mark_eV": -7.5, "upper_mark_eV": -1.1}, "Zn 3d": {"electrons_per_atom": 9.9, "centre_eV": -3.96, "lower_mark_eV": -5.1, "upper_mark_eV": -1.8}, "Te 5s": {"electrons_per_atom": 1.3, "centre_eV": -7.77, "lower_mark_eV": -9.6, "upper_mark_eV": -0.9}, "Te 5p": {"electrons_per_atom": 1.9, "centre_eV": -3.87, "lower_mark_eV": -5.5, "upper_mark_eV": -0.9}, "S 3p": {"electrons_per_atom": 1.2, "centre_eV": -6.61, "lower_mark_eV": -7.3, "upper_mark_eV": -4.3}, "O 2p": {"electrons_per_atom": 4.9, "centre_eV": -2.87, "lower_mark_eV": -6.8, "upper_mark_eV": -0.7}}, "shares_within_0.3_eV_of_the_valence_band_top_percent": {"O 2p": 79, "Zn 3d": 17, "Dy 5d": 1, "Te 5s": 1, "Te 5p": 1, "the rest": 2}, "shares_within_0.3_eV_of_the_conduction_band_bottom_percent": {"Te 5p": 57, "O 2p": 19, "Dy 5d": 10, "the rest": 14}, "shares_of_the_highest_filled_state_percent": {"O 2p": 81, "Zn 3d": 16, "the rest": 2}, "shares_of_the_lowest_empty_state_percent": {"Te 5p": 58, "O 2p": 16, "Dy 5d": 13, "S 3p": 1, "the rest": 13}}, "structure": {"cell": {"a": 5.246, "b": 7.798, "c": 8.077, "alpha": 64.27, "beta": 73.23, "gamma": 85.52}, "sites": [["Dy", "2i", 0.0782, 0.2515, 0.5175], ["Zn", "1a", 0, 0, 0], ["Te", "2i", 0.4843, 0.7264, 0.1616], ["S", "2i", 0.2394, 0.7534, 0.7491], ["O", "2i", 0.1079, 0.5911, 0.7524], ["O", "2i", 0.1323, 0.7705, 0.9302], ["O", "2i", 0.1784, 0.924, 0.587], ["O", "2i", 0.2491, 0.5601, 0.395], ["O", "2i", 0.2489, 0.9231, 0.1676], ["O", "2i", 0.2789, 0.1937, 0.7473], ["O", "2i", 0.4708, 0.2675, 0.2861]], "relaxed_in": "r²SCAN", "starting_structure": "a calculated one from the Materials Project"}, "ground_state": {"method": "r²SCAN", "program": "our DFT code", "energy_above_hull_meV_per_atom": 0, "magnetic_order_without_4f_moments": "none"}, "run_times": {"this_property": ["Our DFT code, r²SCAN single point with density of states (21 atoms, 80 k-points, 704-point k-mesh for the density of states): 72 s on 16 vCPUs (AMD EPYC)."]}}